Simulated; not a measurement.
{"formula": "CaAlSiO4(OH)", "space_group": "P2_12_12_1", "property": "lattice thermal conductivity", "of": {"temperature_K": 300}, "method": {"name": "the phonons' Boltzmann equation with three-phonon, four-phonon and isotope scattering, and wave-like tunnelling between branches, on forces from r²SCAN", "program": "The DFT code, phono3py 4.13 and FourPhonon 1.3, with our own scripts for the force constants", "known_error": "In our test of r²SCAN near 300 K on 44 crystals that are bonded in three dimensions, it lay typically 13% above single crystals' measured values and 50% above polycrystals', and one in ten was off by a factor of 2. None of those was a metal or a magnet, or held hydrogen."}, "notes": ["The conductivity is a mean over directions, for the perfect lattice as it is at 0 K, whether or not that survives to this temperature.", "The force constants were fitted to the forces in 70 randomly displaced supercells, with Born charges found by perturbation theory with r²SCAN.", "The strongest bonds set the cubic forces' share, which says little of a loosely held atom.", "The carriers' medians are weighted by the heat that each mode carries, and that of the free path needn't be the product of the other two. These medians follow whichever modes still carry the heat, so more scattering can raise them.", "Branches are counted from the lowest at each wavevector.", "The phonons' mesh has 175 wavevectors, and a listed mode's share of the heat is that of all its equivalent wavevectors together. The modes nearest Γ also stand for the longer waves that the mesh misses, so their shares, and those of the lowest frequencies, depend on the mesh.", "Tunnelling between branches is in the conductivity, and is left out of the shares of the heat and of the medians.", "Hydrogen's zero-point motion is large, and its effect on the force constants is left out. In our test, r²SCAN gave LiH 1.5 times its measured conductivity, and NaH 3 times a pressed pellet's.", "An element's sites are numbered in the order in which the structure lists them.", "Wavevectors q are in the reciprocal axes of the conventional cell.", "The remaining notes are on the crystal's structure and ground state.", "The gap in r²SCAN is typically 20 to 30% too narrow, by our tests."], "values": {"conductivity_W_per_m_K": 8.1, "conductivity_by_axis_W_per_m_K": {"a": 8.2, "b": 6.5, "c": 9.5}, "isotopically_pure_conductivity_W_per_m_K": 8.2, "conductivity_in_100_nm_grains_W_per_m_K": 5.5, "conductivity_by_axis_within_one_100_nm_grain_W_per_m_K": {"a": 5.6, "b": 4.6, "c": 6.3}, "frequency_below_which_heat_is_carried_in_100_nm_grains_cm-1": {"50%": 109, "90%": 275}, "percent_of_heat_by_the_lowest_three_branches_in_100_nm_grains": 66, "lattice_thermal_diffusivity_mm2_per_s": 3.1, "isochoric_heat_capacity_MJ_per_m3_K": 2.63, "heat_carriers": {"median_free_path_nm": 36, "median_speed_km_per_s": 4.8, "median_lifetime_ps": 6.8, "percent_of_heat_capacity_that_carries_half_the_heat": 0.62}, "frequency_below_which_heat_is_carried_cm-1": {"50%": 101, "90%": 225}, "percent_of_heat_by_frequency_cm-1": {"0 to 50": 11, "50 to 100": 39, "100 to 150": 31, "150 to 200": 8, "200 to 250": 4, "250 to 300": 3, "300 to 350": 1, "over 350": 4}, "percent_of_heat_by_branch": {"1": 21, "2": 29, "3": 25, "4": 4, "5": 4, "6": 1, "7 to 108": 15}, "modes_that_carry_the_most_heat": [{"branch": 3, "at": "q = (0, 0, 1/5)", "equivalent_wavevectors": 2, "frequency_cm-1": 78, "speed_km_per_s": 9.8, "lifetime_ps": 19, "percent_of_heat": 5.4}, {"branch": 3, "at": "q = (1/7, 0, 1/5)", "equivalent_wavevectors": 4, "frequency_cm-1": 104, "speed_km_per_s": 8.8, "lifetime_ps": 12, "percent_of_heat": 4.9}, {"branch": 2, "at": "q = (1/7, 1/5, 0)", "equivalent_wavevectors": 4, "frequency_cm-1": 66, "speed_km_per_s": 4.8, "lifetime_ps": 30, "percent_of_heat": 4.2}, {"branch": 1, "at": "q = (1/7, 1/5, 1/5)", "equivalent_wavevectors": 8, "frequency_cm-1": 76, "speed_km_per_s": 4.8, "lifetime_ps": 15, "percent_of_heat": 3.5}, {"branch": 2, "at": "q = (1/7, 0, 0)", "equivalent_wavevectors": 2, "frequency_cm-1": 44, "speed_km_per_s": 5.2, "lifetime_ps": 36, "percent_of_heat": 3.2}, {"branch": 3, "at": "q = (1/7, 0, 0)", "equivalent_wavevectors": 2, "frequency_cm-1": 73, "speed_km_per_s": 8.3, "lifetime_ps": 14, "percent_of_heat": 3.1}, {"branch": 2, "at": "q = (0, 0, 1/5)", "equivalent_wavevectors": 2, "frequency_cm-1": 41, "speed_km_per_s": 5.1, "lifetime_ps": 37, "percent_of_heat": 2.9}, {"branch": 3, "at": "q = (1/7, 1/5, 1/5)", "equivalent_wavevectors": 8, "frequency_cm-1": 123, "speed_km_per_s": 7.4, "lifetime_ps": 4.9, "percent_of_heat": 2.8}], "heat_capacity_weighted_anharmonic_linewidth_percent_of_frequency": 1.2, "cubic_forces_at_classical_thermal_displacements_percent_of_harmonic": 13, "four_phonon_percent_of_heat_carrying_phonons_scattering": 4, "tunnelling_percent_of_conductivity": 7}, "structure": {"cell": {"a": 5.68, "b": 7.048, "c": 8.529}, "sites": [["Ca", "4a", 0.0297, 0.1376, 0.3361], ["Al", "4a", 0.243, 0.2612, 0.9951], ["H", "4a", 0.0189, 0.9777, 0.0081], ["Si", "4a", 0.0124, 0.6192, 0.8099], ["O", "4a", 0.0046, 0.1039, 0.0652], ["O", "4a", 0.0101, 0.9286, 0.5715], ["O", "4a", 0.0726, 0.7878, 0.9316], ["O", "4a", 0.2322, 0.1475, 0.79], ["O", "4a", 0.2417, 0.6122, 0.6924]], "relaxed_in": "r²SCAN", "starting_structure": "a measured one from the Crystallography Open Database"}, "ground_state": {"method": "r²SCAN", "program": "dft", "energy_above_hull_meV_per_atom": 0, "magnetic_order": "none"}, "notes_on_the_results": {"notes": ["The conductivity would be 4% higher without four-phonon scattering, and unchanged in the relaxation-time approximation.", "Our own correction for the longest sound waves, which phono3py's mesh samples poorly, gives 17% of the conductivity.", "The grains' walls are taken to scatter every phonon. The conductivity in grains includes 0.59 W/(m K) of tunnelling, which was calculated again with the walls' scattering added to the modes' widths. The values by axis within one grain include tunnelling.", "Tunnelling isn't calculated again for the mean values without four-phonon scattering and with one isotope of each element, but is held at 0.59 W/(m K).", "By the fitted force constants, the lowest optical mode at Γ is 144 cm⁻¹, with 39% of its kinetic energy on O (12% on O3 and 10% on O4), 38% on Ca and 20% on Si; and the lowest mode of the waves that double the cell, at q = (0, 0, 1/2), is 91 cm⁻¹, moving the atoms mostly along b, with 42% of its kinetic energy on O (10% on O3), 29% on Ca, 15% on Al and 14% on Si. A mode can be low because its atoms are heavy, so these shares needn't show which atom is held most loosely.", "A separate calculation of its harmonic spectrum, by frozen waves, found no imaginary mode at its own wavevectors."]}, "run_times": {"this_property": ["Drawing of randomly displaced supercells: 7 s on 4 vCPUs (Intel Xeon).", "r²SCAN single point, 74 runs: from 9 s (108 atoms, 4 k-points) to 38 s (180 atoms, 6 k-points) on 16 vCPUs (AMD EPYC), summing to 21 min.", "r²SCAN DFPT permittivity and Born charges with their ground state (36 atoms, 24 k-points, further k-points of its own for the field's response): 19 s on 16 vCPUs (AMD EPYC).", "phono3py and FourPhonon, phonon Boltzmann transport with three-phonon scattering and randomly sampled four-phonon processes, after a fit of force constants to given forces (36 atoms, 175 three-phonon q-points): 14 min on 16 vCPUs (AMD EPYC).", "Together these used 9.6 vCPU-hours."]}}